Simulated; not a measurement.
{"formula": "Li2O2", "space_group": "P6_3/mmc", "property": "point defect", "of": {"defect": "Li vacancy", "site": ["Li", "2c", "1/3", "2/3", 0.25]}, "method": {"name": "r²SCAN supercell at one k-point, searched from several starting structures in PBEsol, corrected for its size, and set against HSE06's band edges", "program": "VASP 6.6.1, with our DFT code for the band edges and the permittivity, and pydefect 0.10.1 for the correction", "known_error": "This sort of defect wasn't checked systematically, but donors' levels deeper than 0.1 eV were 0.4 eV from measured ones on average, and anion vacancies' 0.6 eV; formation energies were 0.5 eV off for Schottky and Frenkel pairs, nearly all in halides, and a like calculation of neutral oxygen vacancies was 0.8 eV off."}, "notes": ["The remaining notes are on the crystal's structure and ground state.", "The gap in r²SCAN is typically 20 to 30% too narrow, by our tests."], "caution": "Some of these results are doubtful; see the notes after them.", "values": {"host_band_gap_eV": 4.44, "stable_charges": [0, -1], "further_charges_may_be_stable": true, "transition_levels": [{"charges": "0/-1", "above_valence_band_eV": null, "below_conduction_band_eV": null}], "formation_energy_with_fermi_level_at_valence_band_top_eV": {"0": null, "-1": 2.23}, "formation_energy_with_fermi_level_in_mid_gap_eV": 0.01, "growth_for_these_energies": {"chemical_potentials_from_elements_at_0_K_eV": {"Li": -2.89}, "in_equilibrium_with": ["solid Li₂O from the Materials Project"]}, "unpaired_electrons": {"0": 1, "-1": 0}}, "structure": {"cell": {"a": 3.112, "c": 7.595}, "sites": [["Li", "2a", 0, 0, 0], ["Li", "2c", "1/3", "2/3", 0.25], ["O", "4f", "1/3", "2/3", 0.6494]], "relaxed_in": "r²SCAN", "starting_structure": "a calculated one from the Materials Project"}, "ground_state": {"method": "r²SCAN", "program": "our DFT code", "energy_above_hull_meV_per_atom": 0, "magnetic_order": "none"}, "notes_on_the_results": {"notes": ["Charges from +3 to −1 were calculated, in a supercell of 96 atoms whose images lie 9.8 Å apart. There, at one k-point, VASP relaxed 13 defect structures with PBEsol, and then, with r²SCAN, the best at each charge that the defect held. A relaxation stops, often at its first step in the second functional, once it is predicted to gain under 4 meV more in the first or 8 meV in the second, and that gain is counted. One that runs out of steps may have up to 50 meV left. The size correction (after Kumagai and Oba) uses a static permittivity of 7.2 to 11.5 by axis. Of two sites it is on the one that is lowest at a charge of +1, by 0.05 eV in PBEsol. Its other charges were started only there, and on another site its levels may differ.", "Aligned by the mean electrostatic potential, HSE06's valence-band top lies 0.91 eV below r²SCAN's, and its conduction-band bottom 0.73 eV above r²SCAN's, whose gap is 2.80 eV with the supercell's settings. Unless it is said below, a deep level stays put while those edges move, so its depth changes by that edge's shift.", "It isn't clear whether one of its orbitals shifts with a band edge from r²SCAN to HSE06, which leaves its acceptor level (between 0.37 and 1.28 eV above the valence-band top) unsettled.", "At a charge of 0, with one unpaired electron and 50% of the atoms' spin on four O, its 6 nearest O (at first 1.95 Å away) move about 0.05 Å outwards. At a charge of −1, its 6 nearest O (at first 1.95 Å away) move about 0.05 Å outwards.", "By these energies the crystal can't form from O₂ at 1000 K and 1 bar (−1.10 eV for O), so the growth that needs the least of that gas is taken, whether or not it is the best.", "At a charge of 0 the defect can capture an electron from the conduction-band bottom, which frees 3.16 eV. Its luminescence isn't settled, since its level (0/−1) turns on whether one of its orbitals moves with a band edge, which is in doubt, so these numbers are only for information. The atoms then move, by 0.9 amu^½ Å in mass-weighted distance, and give 0.73 eV to phonons, so the emission peaks at 2.43 eV. Of that relaxation, 0.44 eV is the correction for the cell's size, mostly for the ions' polarisation beyond it. The motion and its forces are only those within the cell. By the forces that set off that motion, the phonons' mean energy is 85 meV, and so the Huang–Rhys factor is 8.6. That makes the band 0.59 eV wide at half its height in the cold, and 0.61 eV at 300 K. The two states' parabolas cross 2.0 eV up, which is the classical barrier to capture without light. Any error in HSE06's gap passes into these energies.", "The charge +1 would be stable if its energy weren't taken to move with the valence-band top from r²SCAN to HSE06. In our runs HSE06 gave about two thirds of such defects a positive charge, so any level near that band may be wrong, and +1 may be stable.", "These numbers aren't settled, and are only for information. With the Fermi level at the valence-band top, the formation energy came out at 0.95 eV at a charge of 0. Counted from the valence-band top, the runs put the level (0/−1) at 1.28 eV.", "With the Fermi level at the valence-band top, the formation energy is 2.07 eV at a charge of +1. By these runs that charge is never stable, and in a larger cell the defect may not keep it.", "With the Fermi level less than 2.21 eV below the conduction-band bottom its energy is below zero, so it would form until it had pushed the Fermi level back.", "HSE06 often makes so wide a gap too narrow, by a few tenths of an eV or, in the widest, by over 2 eV, so levels may lie further from one edge or both than is given, and one just inside the true gap may be missed. The edges' error also passes into the formation energies of charged states, and of those with a shallow or localised carrier."]}, "run_times": {"this_property": ["Our DFT code, r²SCAN single point (8 atoms, 192 k-points): 2 s on 4 vCPUs (AMD EPYC).", "Our DFT code, HSE06 single point with band energies (8 atoms, 192 k-points, bands at 1 k-point): 17 s on 16 vCPUs (AMD EPYC).", "Our DFT code, r²SCAN single point with band energies (8 atoms, 324 k-points, bands at 4 k-points): 4 s on 4 vCPUs (AMD EPYC).", "Our DFT code, r²SCAN DFPT Γ-point phonons, permittivity and Born charges with their ground state (8 atoms, 324 k-points, 400-point k-mesh for the field's response in a reduced basis): 61 s on 16 vCPUs (Intel Xeon).", "pydefect, finite-size charge corrections, 15 runs: 2 to 4 s each on 4 vCPUs, summing to 38 s.", "Its runs, timed or not, include those on the perfect crystal, and any on an element, but not those behind its hull of competing phases."]}}